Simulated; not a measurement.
{"formula": "HfNbCN", "space_group": "R3m", "property": "relaxed structure and formation energy", "method": {"name": "r²SCAN", "program": "dft", "known_error": "On compounds other than oxides and halides in our tests, it missed measured formation enthalpies by 0.06 eV per atom and volumes by 1.6% on average. Its competing phases and elements may have used any of our builds. Put on one zero, their energies agreed within 0.13 meV per atom in nine of ten, but about one magnetic run in fifty ended in another state."}, "notes": ["A learned potential took the relaxation's first steps, and DFT finished it. No distortion of lower symmetry was looked for, except any that an order of spins or orbitals brings, so the crystal may be unstable against one.", "The values with spin–orbit coupling rest on a further run, with no atom moved. All the others leave it out.", "The hull is built from a list of measured and predicted phases of these elements, in the same method. Most of those were relaxed by a learned potential and then loosely by DFT, which in a few left the potential's cell as it was.", "In our tests the cohesive energies of 22 transition metals missed by 0.4 eV per atom on average, and a compound carries its elements' errors in proportion.", "The states at the Fermi level are averaged over about 0.1 eV.", "Our list of phases has no other structure of this formula, so none was compared.", "The relaxed crystal is itself among the listed phases, one from the Materials Project."], "structure": {"cell": {"a": 3.186, "c": 15.716}, "sites": [["Hf", "3a", 0, 0, 0], ["Nb", "3a", 0, 0, 0.4947], ["C", "3a", 0, 0, 0.7489], ["N", "3a", 0, 0, 0.2478]], "relaxed_in": "r²SCAN", "before_relaxation": {"source": "a calculated one from the Materials Project", "space_group": "R3m", "cell": {"a": 3.202, "c": 15.782}, "sites": [["Hf", "3a", 0, 0, 0], ["Nb", "3a", 0, 0, 0.4952], ["C", "3a", 0, 0, 0.7488], ["N", "3a", 0, 0, 0.249]]}}, "values": {"formation_energy_eV_per_atom": -1.24, "energy_above_hull_meV_per_atom": 51, "cohesive_energy_eV_per_atom": 7.54, "band_gap_eV": 0.0, "states_at_fermi_level_per_eV_per_atom": 0.33, "unenhanced_sommerfeld_coefficient_mJ_per_K2_per_mol_of_atoms": 0.79, "density_g_per_cm3": 10.72, "volume_Å3_per_atom": 11.52, "magnetic_order": "none", "formation_energy_with_spin_orbit_eV_per_atom": -1.238, "band_gap_with_spin_orbit_eV": 0.0, "states_at_fermi_level_with_spin_orbit_per_eV_per_atom": 0.34, "dimensions_of_bonding": 3, "is_polar": true, "nearest_neighbours_Å": {"Nb–C": 2.22, "Hf–C": 2.25, "Hf–N": 2.28}, "neighbours": {"Hf": "3 C at 2.25 Å, 3 N at 2.28 Å, 6 Nb (3 at 3.13 and 3 at 3.27 Å) and 6 Hf at 3.19 Å [HfC₃N₃ octahedron]", "Nb": "3 C at 2.22 Å, 3 N at 2.29 Å, 6 Hf (3 at 3.13 and 3 at 3.27 Å) and 6 Nb at 3.19 Å [NbC₃N₃ octahedron]", "C": "3 Nb at 2.22 Å and 3 Hf at 2.25 Å", "N": "3 Hf at 2.28 Å and 3 Nb at 2.29 Å"}, "lowest_mixture_of_other_formulas": [{"formula": "Nb6C5", "space_group": "P3_112", "share_of_atoms": 0.458, "formation_energy_eV_per_atom": -0.702, "structure_is_by_analogy": true}, {"formula": "Hf3N4", "space_group": "C2/m", "share_of_atoms": 0.219, "formation_energy_eV_per_atom": -1.875, "structure_is_from": "OQMD"}, {"formula": "Hf2CN", "space_group": "I4_1/amd", "share_of_atoms": 0.167, "formation_energy_eV_per_atom": -1.568, "structure_is_from": "our own calculations"}, {"formula": "Hf7N8", "space_group": "P-1", "share_of_atoms": 0.156, "formation_energy_eV_per_atom": -1.907, "structure_is_from": "OQMD"}], "energy_above_that_mixture_meV_per_atom": 51}, "notes_on_the_results": {"notes": ["Through its 3 C and 3 N, Hf shares edges with 6 Hf and 6 Nb, and corners with 6 Nb. Through its 3 C and 3 N, Nb shares edges with 6 Hf and 6 Nb, and corners with 6 Hf.", "The formation energy is relative to hcp Hf, bcc Nb, graphite and N₂ molecules.", "No lower state came from starting with parallel or opposed spins."]}, "run_times": {"relaxation_and_ground_state": ["The learned potential PET-MAD, first guess at the structure, which DFT may not use (4 atoms): 12 s on 4 vCPUs (AMD EPYC).", "r²SCAN single point, 6 runs: from 5 s (4 atoms, 196 k-points, spin-polarised) to 11 s (8 atoms, 432 k-points, spin-polarised, light settings) on 4 vCPUs (Intel Xeon), summing to 42 s.", "r²SCAN single point, 2 runs (8 atoms, 432 k-points, spin-polarised, light settings): 10 to 11 s each on 16 vCPUs (AMD EPYC).", "r²SCAN relaxation (4 atoms, 864 k-points, 6 steps): 11 s on 4 vCPUs (Intel Xeon).", "r²SCAN relaxation (4 atoms, 5,324 k-points, 6 steps): 15 s on 16 vCPUs (AMD EPYC).", "r²SCAN single point with band energies (4 atoms, 864 k-points, bands at 522 k-points): 11 s on 4 vCPUs (Intel Xeon).", "r²SCAN single point with density of states (4 atoms, 2,916 k-points): 13 s on 4 vCPUs (Intel Xeon).", "r²SCAN+SOC single point with density of states (4 atoms, 2,916 k-points): 21 s on 16 vCPUs (AMD EPYC).", "Together these used 21 vCPU-minutes."]}}